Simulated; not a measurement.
{"formula": "SrPt4In6", "space_group": "I-42m", "property": "plasma frequency and Fermi velocity", "method": {"name": "r²SCAN", "program": "The DFT code and BoltzTraP2 26.3.1", "known_error": "In our tests on 28 metals, its plasma frequencies missed the measured ones by 13% in the median and were mostly too high, most of all in the magnets Fe and FeSn, at 1.7 and 2.6 times the measured."}, "notes": ["BoltzTraP2 interpolated the bands from 196 irreducible k-points. The sums over the Fermi surface are at 300 K, without spin–orbit coupling. The plasma frequency is Drude's, unscreened. All electrons are taken to have one mean free path λ, which isn't calculated. Correlations that make electrons heavier are left out."], "structure": {"cell": {"a": 7.05, "c": 9.985}, "sites": [["Sr", "2a", 0, 0, 0], ["Pt", "8i", 0.1761, 0.1761, 0.4229], ["In", "4c", 0, 0.5, 0], ["In", "8i", 0.1739, 0.1739, 0.7045]], "relaxed_in": "r²SCAN", "starting_structure": "a calculated one from the Alexandria database"}, "values": {"plasma_frequency_eV": 2.46, "rms_fermi_velocity_1e5_m_per_s": 3.47, "resistivity_times_mean_free_path_1e-16_ohm_m2": 30.6, "lowest_plasma_frequency_eV": 2.37, "highest_plasma_frequency_eV": 2.63, "resistivity_times_mean_free_path_along_best_axis_1e-16_ohm_m2": 27.4, "resistivity_times_mean_free_path_along_worst_axis_1e-16_ohm_m2": 32.6}, "ground_state": {"method": "r²SCAN", "program": "dft", "energy_above_hull_meV_per_atom": 15, "magnetic_order": "none"}, "notes_on_the_results": {"notes": ["The plasma frequency is 2.37 eV in the ab plane and 2.63 along c, with a root mean square of 2.46. On their own k-mesh, these sums have 0.44 states per eV and atom at the Fermi level.", "The resistivity times λ is 32.6 × 10⁻¹⁶ Ω m² in the ab plane and 27.4 along c, with a harmonic mean of 30.6."]}, "run_times": {"this_property": ["r²SCAN single point with band energies (11 atoms, 200 k-points, bands at 40 k-points): 37 s on 4 vCPUs (AMD EPYC).", "r²SCAN single point with band energies, 4 runs (11 atoms, 200 k-points): from 14 s (bands at 102 k-points) to 40 s (bands at 320 k-points) on 16 vCPUs (AMD EPYC), summing to 1.9 min.", "BoltzTraP2, band interpolation and Boltzmann transport, 3 runs (11 atoms, 6 bands): from 4 s (40 irreducible k-points) to 5 s (196 irreducible k-points) on 4 vCPUs (AMD EPYC), summing to 14 s.", "Together these used 34 vCPU-minutes."]}}